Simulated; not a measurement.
{"formula": "IBr3Cl", "space_group": "P1", "property": "electric field gradients and quadrupole couplings", "method": {"name": "r²SCAN+rVV10", "program": "dft", "known_error": "In our tests on 74 crystals, 83 quadrupole couplings of various elements lay typically 10% from the measured ones, and within 25% four times in five, though small ones can be far off."}, "notes": ["The gradients are for atoms at rest. Vzz is the tensor's principal value of largest size. A coupling is the size of eQVzz/h, for the isotope's tabulated quadrupole moment Q (Stone, IAEA, INDC(NDS)-0833, 2021). A site's number counts its element's sites in the structure's order.", "Spin–orbit coupling is left out, which can move the gradients at and beside I. In our tests it moved some heavy elements' by next to nothing, and Bi's in Bi₂Se₃ by over half.", "The remaining notes are on the crystal's structure and ground state.", "With spin–orbit coupling a gap in r²SCAN+rVV10 is usually too narrow, so it needn't be nearer the real one than the gap without."], "caution": "Some of these results are doubtful; see the notes after them.", "values": {"sites": {"I1": {"Vzz_1e21_V_per_m2": -158, "asymmetry": 0.24, "isotope": "127I", "quadrupole_coupling_size_MHz": 2633, "highest_NQR_line_MHz": 781}, "I2": {"Vzz_1e21_V_per_m2": 180, "asymmetry": 0.1, "isotope": "127I", "quadrupole_coupling_size_MHz": 2993, "highest_NQR_line_MHz": 896}, "Br1": {"Vzz_1e21_V_per_m2": 53.7, "asymmetry": 0.28, "isotope": "79Br", "quadrupole_coupling_size_MHz": 401, "highest_NQR_line_MHz": 203}, "Br2": {"Vzz_1e21_V_per_m2": 49.5, "asymmetry": 0.28, "isotope": "79Br", "quadrupole_coupling_size_MHz": 369, "highest_NQR_line_MHz": 187}, "Br3": {"Vzz_1e21_V_per_m2": -56.5, "asymmetry": 0.9, "isotope": "79Br", "quadrupole_coupling_size_MHz": 421, "highest_NQR_line_MHz": 238}, "Br4": {"Vzz_1e21_V_per_m2": 118, "asymmetry": 0.07, "isotope": "79Br", "quadrupole_coupling_size_MHz": 880, "highest_NQR_line_MHz": 440}, "Br5": {"Vzz_1e21_V_per_m2": 114, "asymmetry": 0.03, "isotope": "79Br", "quadrupole_coupling_size_MHz": 852, "highest_NQR_line_MHz": 426}, "Br6": {"Vzz_1e21_V_per_m2": 65.4, "asymmetry": 0.9, "isotope": "79Br", "quadrupole_coupling_size_MHz": 488, "highest_NQR_line_MHz": 275}, "Cl1": {"Vzz_1e21_V_per_m2": -22.3, "asymmetry": 0.64, "Vzz_axis": "at 90° to its shortest bond (to I)", "isotope": "35Cl", "quadrupole_coupling_size_MHz": 44.0, "highest_NQR_line_MHz": 23.4}, "Cl2": {"Vzz_1e21_V_per_m2": 23.9, "asymmetry": 0.64, "Vzz_axis": "towards a neighbouring I", "isotope": "35Cl", "quadrupole_coupling_size_MHz": 47.2, "highest_NQR_line_MHz": 25.1}}}, "structure": {"cell": {"a": 4.102, "b": 7.743, "c": 11.263, "alpha": 106.66, "beta": 90.45, "gamma": 90.87}, "sites": [["I", "1a", 0, 0, 0], ["I", "1a", 0.4258, 0.4813, 0.4963], ["Br", "1a", -0.1987, 0.2382, 0.2054], ["Br", "1a", 0.2286, 0.7815, 0.7902], ["Br", "1a", 0.2551, 0.3168, 0.9525], ["Br", "1a", 0.4577, 0.2437, 0.7421], ["Br", "1a", 0.9908, 0.7758, 0.2893], ["Br", "1a", 1.1631, 0.807, 0.4977], ["Cl", "1a", 0.6604, 0.1962, 0.5209], ["Cl", "1a", 0.7543, 0.7385, 0.0592]], "relaxed_in": "r²SCAN+rVV10", "starting_structure": "a calculated one from the Alexandria database"}, "ground_state": {"method": "r²SCAN+rVV10", "program": "dft", "energy_above_hull_meV_per_atom": 63, "magnetic_order": "none"}, "notes_on_the_results": {"notes": ["By Löwdin's projections, Cl1's p orbital along the axis of Vzz holds 1.99 electrons, and the two across it 1.61 each on average; Cl2's p orbital along the axis of Vzz holds 1.48 electrons, and the two across it 1.89 each on average. These counts move charge from anions to cations, so they compare only between sites with like neighbours, and to about 0.03 electron. In our tests such counts followed large changes of a gradient, but not always those of about 10%.", "Where the asymmetry is near 1, Vzz's sign and axis say little.", "The remaining notes are on the crystal's structure and ground state.", "The crystal's relaxation moved far from the starting structure.", "In our tests on crystals of molecules, so narrow a gap in r²SCAN+rVV10 was typically 25 to 40% narrower than HSE06's, which may itself be too narrow."]}, "run_times": {"this_property": ["r²SCAN+rVV10 single point with electric field gradients (10 atoms, 120 k-points): 10 s on 16 vCPUs (AMD EPYC).", "r²SCAN+rVV10 single point (10 atoms, 120 k-points): 30 s on 16 vCPUs (Intel Xeon).", "Together these used 11 vCPU-minutes."]}}